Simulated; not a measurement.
{"formula": "Co6Ge2Si", "space_group": "Amm2", "property": "altermagnetism and spin splitting", "method": {"name": "r²SCAN", "program": "dft", "known_error": "Its classing of a given order agreed with a second analysis for all 137 antiferromagnets in our tests, so it is as sure as the calculated order and structure."}, "notes": ["These values belong to the calculated collinear order, which may well not be the real one, and another order would have others.", "The remaining notes are on the crystal's structure and ground state.", "r²SCAN puts the magnetic metals Cr, Fe and Co too low in energy beside many of their compounds, so one that has been made can seem unstable, most of all where that element is among its competing phases.", "r²SCAN can give a metal moments that are too large, or that the real one lacks, and can choose the wrong order."], "caution": "The crystal's structure or ground state is in some doubt; see the notes after the results.", "values": {"is_altermagnet": false, "largest_spin_moment_within_a_sphere_μB": 1.8}, "structure": {"cell": {"a": 2.722, "b": 11.279, "c": 6.668}, "sites": [["Co", "2a", 0, 0, 0], ["Co", "2b", 0.5, 0, 0.3145], ["Co", "4d", 0, 0.1255, 0.5405], ["Co", "4e", 0.5, 0.1831, 0.8803], ["Ge", "4d", 0, 0.1796, 0.1881], ["Si", "2b", 0.5, 0, 0.7184]], "relaxed_in": "r²SCAN", "starting_structure": "a calculated one from the Open Quantum Materials Database"}, "ground_state": {"method": "r²SCAN", "program": "dft", "energy_above_hull_meV_per_atom": 99, "magnetic_order": "antiferromagnetic", "kind_of_order_is_decided_in_this_method": false}, "notes_on_the_results": {"notes": ["In the calculated order, spins are parallel out to 2.72 Å, and opposed in all of the Co3–Co4 pairs at 2.77 Å and in none of the Co3–Co3 pairs at 2.83 Å. An element's sites are numbered as they come in the structure. The real crystal's pattern can be another.", "It isn't an altermagnet, since a translation takes one spin's atoms to the other's, which makes the two spins' bands the same at every k-point. None of the orders that were searched is one.", "The remaining notes are on the crystal's structure and ground state.", "The crystal's relaxation began in space group P-62m with 9 atoms in the primitive cell, and didn't keep that symmetry.", "The magnetic order is undecided, since the lowest states are too close to rank with confidence."]}}